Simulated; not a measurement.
{"formula": "Tl2Ni3PdSe6", "space_group": "P-3m1", "property": "band gap", "method": {"name": "HSE06, without phonons or spin–orbit coupling, but for the values that name the coupling", "program": "our DFT code", "known_error": "In our tests on eight compounds of Cr, Fe, Co or Ni without moments, HSE06's gap was always wider than the measured one, by 0.5 to 2.3 eV, about as much as it lay above plain r²SCAN's."}, "notes": ["HSE06's band edges were sought on its k-mesh, at points where the ground state's bands lie at or near their edges, and where its own levels pointed to a narrower gap. So a place that symmetry doesn't fix is usually taken from those bands, and is only rough.", "The change that spin–orbit coupling makes to the gap is from HSE06 made self-consistent with it.", "Coordinates of k are in the reciprocal axes of the conventional cell.", "The remaining notes are on the crystal's structure and ground state.", "The ground state's two gaps alone don't show whether spin–orbit coupling has inverted the bands."], "structure": {"cell": {"a": 7.21, "c": 5.921}, "sites": [["Tl", "2d", "1/3", "2/3", 0.3414], ["Ni", "3e", 0.5, 0, 0], ["Pd", "1a", 0, 0, 0], ["Se", "6i", 0.1772, 0.8228, 0.8002]], "relaxed_in": "r²SCAN", "starting_structure": "a calculated one from the Open Quantum Materials Database"}, "values": {"band_gap_eV": 0.65, "gap_type": "indirect", "valence_top_at": "near k = (0, 0, 0.33)", "conduction_bottom_at": "near k = (0, 0.45, 0.16)", "least_direct_gap_eV": 0.75, "least_direct_gap_at": "near k = (0, 0.46, 0.08)", "band_gap_with_spin_orbit_eV": 0.59, "least_direct_gap_with_spin_orbit_eV": 0.69}, "ground_state": {"method": "r²SCAN", "program": "our DFT code", "energy_above_hull_meV_per_atom": 18, "band_gap_eV": 0.09, "band_gap_with_spin_orbit_eV": 0.06, "magnetic_order": "none"}, "repeats": [{"of": "relaxation and ground state", "report": ["VASP relaxed Tl₂Ni₃PdSe₆ again in r²SCAN, from our DFT code's structure but with its own starting spins, with VASP's own PAW files and energies of the elements. Our DFT code's values are in brackets.", "It has space group P-3m1, with a = 7.208 Å (7.210 Å), c = 5.928 Å (5.921 Å), and no atom shifted by more than 0.005 Å within the cell.", "Formation energy: −0.403 eV per atom (−0.404).", "Volume: 22.23 Å³ per atom (22.21).", "Gap in HSE06: 0.67 eV (0.65).", "Gap in r²SCAN: 0.11 eV (0.09).", "For the gap, VASP ran HSE06 on a coarse k-mesh. Its gap is corrected by the change in our DFT code's from that mesh to the ground state's, which is +0.02 eV."], "run_times": {"this_calculation": ["The learned potential PET-OMat, finite-difference Hessian to precondition DFT's relaxation, 2 runs (12 atoms): 10 s each on 4 vCPUs (AMD EPYC).", "Our DFT code, HSE06 single point with band energies (12 atoms, 9 k-points, bands at 3 k-points): 18 s on 16 vCPUs (Intel Xeon)."]}}], "run_times": {"this_property": ["Our DFT code, HSE06 single point with band energies, 6 runs (12 atoms): from 43 s (80 k-points, bands at 9 k-points) to 2.0 min (80 k-points, bands at 15 k-points) on 16 vCPUs, summing to 7.5 min.", "Our DFT code, HSE06 single point, 2 runs (12 atoms): 28 s (36 k-points) and 44 s (80 k-points) on 16 vCPUs (Intel Xeon).", "Our DFT code, HSE06+SOC single point with band energies, 3 runs (12 atoms, 36 k-points): from 6.1 min (bands at 15 k-points) to 9.0 min (bands at 14 k-points) on 32 vCPUs (Intel Xeon), summing to 22 min.", "Together these used 14 vCPU-hours."]}}